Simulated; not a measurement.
{"formula": "Hf6MnSn2", "space_group": "P-62m", "property": "electric field gradients and quadrupole couplings", "method": {"name": "r²SCAN", "program": "dft", "known_error": "In our tests on 74 crystals, none a known magnet or with a U, 83 quadrupole couplings lay typically 10% from the measured ones, but small ones can be far off, and in four salts with nearly degenerate d orbitals Fe's Mössbauer splittings were mostly 1.6 to 3 times too large."}, "notes": ["The gradients are for atoms at rest. Vzz is the tensor's principal value of largest size. A coupling is the size of eQVzz/h, for the isotope's tabulated quadrupole moment Q (Stone, IAEA, INDC(NDS)-0833, 2021). A site's number counts its element's sites in the structure's order.", "Spin–orbit coupling is left out, which can move the gradients at and beside Hf and Sn. In our tests it moved some heavy elements' by next to nothing, and Bi's in Bi₂Se₃ by over half.", "The gradients are those of the magnetic state, whose order, uneven filling of the orbitals or slight distortion can give a site a gradient or an asymmetry that the structure's symmetry forbids. Where it makes a site's atoms differ, the largest is given. An NQR line leaves out the hyperfine field of that order, which would split it.", "The remaining notes are on the crystal's structure and ground state.", "r²SCAN can give a metal moments that are too large, or that the real one lacks, and can choose the wrong order."], "caution": "Some of these results are doubtful; see the notes after them.", "structure": {"cell": {"a": 7.721, "c": 3.68}, "sites": [["Hf", "3f", 0.3916, 0, 0], ["Hf", "3g", 0.7576, 0, 0.5], ["Mn", "1a", 0, 0, 0], ["Sn", "2d", "1/3", "2/3", 0.5]], "relaxed_in": "r²SCAN", "starting_structure": "a calculated one from the Open Quantum Materials Database"}, "values": {"sites": {"Hf1": {"Vzz_1e21_V_per_m2": 13.5, "asymmetry": 0.64, "isotope": "177Hf", "quadrupole_coupling_size_MHz": 1097, "highest_NQR_line_MHz": 225}, "Hf2": {"Vzz_1e21_V_per_m2": -3.29, "asymmetry": 0.18, "isotope": "177Hf", "quadrupole_coupling_size_MHz": 268, "highest_NQR_line_MHz": 57.3}, "Mn": {"Vzz_1e21_V_per_m2": 3.53, "asymmetry": 0.0, "Vzz_axis": "along c", "isotope": "55Mn", "quadrupole_coupling_size_MHz": 28.1, "highest_NQR_line_MHz": 8.44}, "Sn": {"Vzz_1e21_V_per_m2": 7.87, "asymmetry": 0.0}}}, "ground_state": {"method": "r²SCAN", "program": "dft", "energy_above_hull_meV_per_atom": 5, "magnetic_order": "ferromagnetic"}, "notes_on_the_results": {"notes": ["By Löwdin's projections, Mn's d orbitals hold 5.77 electrons, and dxy + dx²−y² − (dxz + dyz)/2 − dz² is −0.11, with z along the axis of Vzz. These counts move charge from anions to cations, so they compare only between sites with like neighbours, and to about 0.03 electron. A positive imbalance makes Vzz more positive, but uneven p orbitals, which aren't counted, often outweigh it.", "At Hf1, Hf2 and Sn, a coarser mesh of k-points may change the gradient by up to a quarter, or by 0.04 × 10²¹ V/m² where it is small."]}, "run_times": {"this_property": ["r²SCAN single point with electric field gradients, 2 runs (9 atoms, spin-polarised): 2.1 min (1,377 k-points) and 3.4 min (2,662 k-points) on 16 vCPUs (AMD EPYC).", "r²SCAN single point (9 atoms, 672 k-points, spin-polarised): 4.8 min on 4 vCPUs (AMD EPYC).", "Together these used 1.8 vCPU-hours."]}}